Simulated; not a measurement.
{"formula": "MgPt4", "space_group": "I4/m", "property": "relaxed structure and formation energy", "method": {"name": "r²SCAN", "program": "our DFT code", "known_error": "On alloys and other crystals with few anions or none in our tests, it missed measured formation enthalpies by 0.05 eV per atom and volumes by 1.5% on average. Its competing phases and elements may have used any of our builds. Put on one zero, their energies agreed within 0.13 meV per atom in nine of ten, but about one magnetic run in fifty ended in another state."}, "notes": ["A learned potential took the relaxation's first steps, and DFT finished it. No distortion of lower symmetry was looked for, except any that an order of spins or orbitals brings, so the crystal may be unstable against one.", "The values with spin–orbit coupling rest on a further run, with no atom moved and the spins started along c. All the others leave it out. In our tests on six compounds, our DFT code and VASP differed by 0.01 eV per atom on average in the coupling's effect on the formation energy.", "The hull is built from a list of measured and predicted phases of these elements, in the same method. Most of those were relaxed by a learned potential and then loosely by DFT, which in a few left the potential's cell as it was.", "In our tests the cohesive energies of 22 transition metals missed by 0.4 eV per atom on average, and a compound carries its elements' errors in proportion.", "The states at the Fermi level are averaged over about 0.1 eV.", "The formation energy is relative to hcp Mg and fcc Pt.", "Our list of phases has no other structure of this formula, so none was compared."], "caution": "Some of these results are doubtful; see the notes after them.", "structure": {"cell": {"a": 6.226, "c": 3.958}, "sites": [["Mg", "2a", 0, 0, 0], ["Pt", "8h", 0.1982, 0.3959, 0]], "relaxed_in": "r²SCAN", "before_relaxation": {"source": "a calculated one from the Alexandria database", "space_group": "I4/m", "cell": {"a": 6.259, "c": 4.013}, "sites": [["Mg", "2a", 0, 0, 0], ["Pt", "8h", 0.1985, 0.3969, 0]]}}, "values": {"formation_energy_eV_per_atom": -0.43, "energy_above_hull_meV_per_atom": 84, "cohesive_energy_eV_per_atom": 5.32, "band_gap_eV": 0.0, "states_at_fermi_level_per_eV_per_atom": 0.94, "unenhanced_sommerfeld_coefficient_mJ_per_K2_per_mol_of_atoms": 2.22, "density_g_per_cm3": 17.42, "volume_Å3_per_atom": 15.34, "magnetic_order": "ferromagnetic", "kind_of_order_is_decided_in_this_method": false, "net_moment_μB_per_formula_unit": 0.46, "formation_energy_with_spin_orbit_eV_per_atom": -0.415, "band_gap_with_spin_orbit_eV": 0.0, "dimensions_of_bonding": 3, "is_polar": false, "nearest_neighbours_Å": {"Mg–Pt": 2.76}, "neighbours": {"Mg": "12 Pt (4 at 2.76 and 8 at 2.80 Å) [cuboctahedron]", "Pt": "3 Mg (1 at 2.76 and 2 at 2.80 Å) and 9 Pt (2 at 2.76, 5 at 2.79 and 2 at 2.81 Å) [cuboctahedron]"}, "shortest_distances_of_other_pairs_Å": {"Mg–Mg": 3.96}, "lowest_mixture_of_other_formulas": [{"formula": "MgPt3", "space_group": "Pm-3m", "share_of_atoms": 0.6, "formation_energy_eV_per_atom": -0.625, "structure_is_from": "the Materials Project"}, {"formula": "MgPt7", "space_group": "Fm-3m", "share_of_atoms": 0.4, "formation_energy_eV_per_atom": -0.348, "structure_is_from": "the Materials Project"}], "energy_above_that_mixture_meV_per_atom": 84}, "notes_on_the_results": {"notes": ["The magnetic order is undecided, since the lowest states are too close to rank with confidence. DFT often gives a metal weak moments that the real one lacks, so this one's may not be real.", "Its states at the Fermi level have no value with spin–orbit coupling, since the ground state and the further runs with it and without it don't all have the same net moment, which may or may not be the coupling's doing.", "The moments vanish in a run with spin–orbit coupling, so the magnetic order that is given may exist only without it."]}, "run_times": {"relaxation_and_ground_state": ["The learned potential PET-MAD, first guess at the structure, which DFT may not use (5 atoms): 12 s on 4 vCPUs (Intel Xeon).", "Our DFT code, r²SCAN single point, 9 runs: from 3 s (5 atoms, 384 k-points, light settings) to 22 s (5 atoms, 384 k-points, spin-polarised, light settings) on 4 vCPUs (AMD EPYC), summing to 88 s.", "Our DFT code, r²SCAN single point (10 atoms, 192 k-points, spin-polarised, light settings): 7 s on 16 vCPUs (AMD EPYC).", "Our DFT code, r²SCAN relaxation (5 atoms, 500 k-points, spin-polarised, 5 steps): 9 s on 16 vCPUs (Intel Xeon).", "Our DFT code, r²SCAN single point with band energies (5 atoms, 1,215 k-points, bands at 411 k-points, spin-polarised): 14 s on 16 vCPUs (AMD EPYC).", "Our DFT code, r²SCAN single point with density of states (5 atoms, 360 k-points, 2,880-point k-mesh for the density of states, spin-polarised): 11 s on 16 vCPUs (AMD EPYC).", "Our DFT code, r²SCAN+SOC single point with density of states, 2 runs (5 atoms, 360 k-points, 2,880-point k-mesh for the density of states): 22 s each on 16 vCPUs (AMD EPYC).", "Our DFT code, r²SCAN+SOC single point with density of states (5 atoms, 360 k-points, 2,880-point k-mesh for the density of states): 2.5 min on 16 vCPUs (Intel Xeon).", "Together these used 69 vCPU-minutes."]}}